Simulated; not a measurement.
{"material": "amorphous Ge₂₅Te₄₆Se₂₉", "family": "infrared chalcogenide glasses", "design": {"base": "Te", "second": "Se", "second_percent": 29, "third": "Ge", "third_percent": 25, "fourth": null, "fourth_percent": 0}, "nominal_atomic_percent": {"Ge": 25.0, "Se": 29.0, "Te": 46.0}, "method": "One cell of this glass, which learned potentials quenched from the melt and DFT then relaxed. One cell's values scatter about the glass's. The melts were cooled under a load, which was chosen to bring six trial glasses near their measured densities. So fast a quench leaves more disorder than a real glass has, and the composition may really crystallise or unmix. VASP then calculated the cells in r²SCAN+rVV10 at one k-point, without spin. A cell counts as relaxed if no force is over 0.15 eV/Å. A learned potential proposes how the ions follow a strain or a field, and directions in which it slides are pinned. That can leave one cell's modulus a fifth too high. The moduli are Voigt's averages, an upper bound. Neighbours are counted within 0.4 Å of the sum of their covalent radii but not across four-membered rings, and their means are over the atoms. The mean bond length averages each kind of bond's median. The formation energy is from the elements' crystals and molecules, whose runs had their own cutoff and k-meshes, with no correction. The electrons' responses are plain r²SCAN's. The spectrum is of independent electrons on a finer mesh, with the empty bands raised by HSE06's shift. Tauc's line is fitted where α is 100,000 to 400,000 per cm. The index is at 1550 nm, from that spectrum alone. The index leaves out the defects' absorption, below the Tauc gap or under 0.25 eV in r²SCAN. A nearly gapless cell's index can be a fifth from the others'.", "check_against_measurements": {"summary": "Against measurements on chalcogenide films and glasses, this method's mean error, and its root-mean-square error in a change, were: density 3% low and 4% (32 cases, and 1 with no value); Young's modulus 14% low and 20% (32 cases); index 7% high and 11% (18 cases); dielectric constant κ 4% high and 24% (8 cases, and 2 with no value); Tauc gap 22% low and 29% (27 cases). Over amorphous materials of all sorts, they were 1% high and 2% for 50 bond lengths, and 1% high and 13% for 53 coordination numbers. Between like materials the Tauc gap did no better than predicting no change. There were too few cases to judge dielectric constant κ. No formation energy or thermal conductivity was compared.", "properties": {"density": {"bar": "met", "least_change_taken_as_resolved": "10%"}, "Young's modulus": {"bar": "missed, with an error in a change of 20%, against a bar of 13% and 44% for predicting no change", "least_change_taken_as_resolved": "22%"}, "refractive index": {"bar": "missed, with an error in a change of 11%, against a bar of 3.5% and 22% for predicting no change", "least_change_taken_as_resolved": "13%"}, "mean bond length": {"bar": "missed, with an error in a change of 2.7% among films, against a bar of 2% and 22% for predicting no change", "least_change_taken_as_resolved": "4%"}, "mean coordination number": {"bar": "missed, with an error in a change of 13% (15% among films), against a bar of 10% and 69% for predicting no change", "least_change_taken_as_resolved": "17%"}}, "failed": {"Tauc gap, between like materials": "an error in a change of 29%, against a bar of 9% and 24% for predicting no change"}}, "atoms_in_the_cell": {"Ge": 25, "Se": 29, "Te": 46}, "density_g_per_cm3": 4.816, "youngs_modulus_gpa": 11.368, "mean_coordination": 2.5, "mean_bond_length_angstrom": 2.543, "formation_energy_ev_per_atom": -0.051, "bulk_modulus_gpa": 12.196, "shear_modulus_gpa": 4.227, "failures": [], "structure_from_the_learned_potential": {"cubic_cell_side_angstrom": 15.027, "positions_angstrom": {"Ge": [[10.648, 1.933, 0.128], [5.11, 13.218, 10.456], [7.798, 12.134, 12.476], [3.58, 10.494, 8.724], [0.136, 10.58, 9.296], [10.46, 13.695, 7.047], [4.541, 11.306, 12.062], [2.05, 2.18, 6.114], [11.012, 6.59, 11.856], [5.726, 9.991, 3.349], [12.981, 13.152, 9.657], [9.823, 13.253, 14.443], [1.536, 8.443, 6.878], [7.864, 7.183, 3.103], [10.9, 7.194, 3.99], [3.596, 3.819, 9.031], [14.423, 7.997, 4.807], [2.731, 8.842, 14.349], [3.566, 0.036, 9.591], [5.347, 7.886, 0.65], [10.707, 5.698, 0.372], [5.076, 12.797, 4.391], [9.012, 1.847, 6.423], [8.859, 7.074, 9.165], [9.045, 1.524, 2.719]], "Se": [[10.117, 11.706, 12.647], [13.23, 12.534, 11.952], [8.291, 14.639, 6.822], [6.623, 10.122, 12.271], [5.606, 11.646, 8.67], [0.462, 10.019, 5.452], [13.106, 11.192, 8.348], [6.549, 9.919, 1.116], [3.168, 9.678, 10.925], [7.458, 13.133, 14.629], [1.519, 2.808, 8.364], [10.422, 11.423, 6.434], [7.027, 11.428, 4.707], [10.756, 0.202, 13.531], [10.305, 8.399, 10.475], [9.104, 5.744, 4.511], [10.787, 14.029, 9.383], [10.801, 12.516, 1.433], [4.613, 7.633, 13.44], [0.375, 8.257, 8.944], [11.413, 1.631, 2.373], [1.022, 6.463, 5.697], [1.759, 11.848, 8.073], [7.917, 2.665, 4.458], [7.409, 13.763, 10.808], [3.64, 11.091, 3.489], [8.415, 2.585, 0.671], [3.862, 8.701, 7.194], [5.853, 7.783, 4.256]], "Te": [[9.641, 8.998, 2.59], [0.028, 3.028, 4.665], [2.413, 2.209, 1.416], [7.131, 5.964, 10.769], [0.728, 14.102, 2.232], [8.895, 10.892, 8.433], [1.79, 14.684, 5.56], [2.998, 7.964, 1.798], [7.791, 8.643, 7.371], [5.669, 14.666, 2.631], [12.542, 5.672, 2.52], [5.125, 3.573, 13.503], [12.325, 3.35, 9.709], [4.158, 13.808, 6.645], [7.141, 5.997, 0.871], [13.844, 1.479, 11.176], [6.016, 0.998, 13.836], [2.042, 0.026, 11.776], [1.378, 3.941, 12.227], [12.017, 3.752, 13.937], [9.181, 4.722, 12.207], [5.238, 2.106, 10.119], [14.62, 14.639, 14.776], [11.631, 7.792, 14.051], [10.211, 5.149, 7.927], [11.63, 2.106, 6.256], [0.464, 11.279, 11.79], [0.434, 8.103, 13.321], [4.784, 4.021, 1.181], [3.268, 11.424, 14.355], [4.421, 5.113, 6.913], [14.839, 2.367, 0.012], [1.0, 5.592, 14.406], [13.251, 5.638, 10.858], [14.158, 7.942, 2.207], [2.893, 5.703, 10.664], [12.155, 14.602, 5.338], [12.911, 11.4, 0.323], [14.518, 11.486, 2.464], [3.547, 14.843, 14.11], [4.506, 2.764, 5.515], [8.366, 14.068, 2.916], [8.136, 3.323, 8.369], [12.179, 7.82, 6.138], [1.621, 4.434, 2.963], [14.734, 15.012, 9.045]]}}, "structure_relaxed_by_dft": {"cubic_cell_side_angstrom": 15.095, "positions_angstrom": {"Ge": [[10.802, 1.998, 0.199], [5.027, 13.345, 10.492], [7.784, 12.317, 12.509], [3.633, 10.632, 8.66], [0.181, 10.672, 9.162], [10.4, 13.625, 7.061], [4.534, 11.404, 12.041], [2.086, 2.331, 6.121], [11.285, 6.536, 11.893], [5.745, 10.206, 3.322], [12.978, 13.139, 9.588], [9.828, 13.359, 14.561], [1.641, 8.416, 6.871], [7.813, 7.338, 3.252], [10.843, 7.233, 4.158], [3.602, 3.861, 9.175], [14.569, 7.814, 4.854], [2.752, 8.906, 14.352], [3.496, 0.101, 9.572], [5.42, 8.052, 0.611], [10.6, 5.676, 0.17], [5.137, 13.017, 4.439], [9.06, 1.809, 6.476], [8.974, 7.009, 9.27], [9.113, 1.604, 2.758]], "Se": [[10.119, 11.918, 12.66], [13.18, 12.379, 11.835], [8.271, 14.688, 6.816], [6.659, 10.282, 12.243], [5.656, 11.793, 8.697], [0.577, 9.875, 5.307], [13.227, 11.26, 8.159], [6.639, 10.08, 1.107], [3.187, 9.803, 10.867], [7.453, 13.251, 14.703], [1.562, 2.819, 8.404], [10.279, 11.327, 6.512], [7.073, 11.606, 4.696], [10.829, 0.241, 13.703], [10.491, 8.323, 10.519], [8.93, 6.016, 4.87], [10.746, 13.951, 9.393], [10.714, 12.46, 1.471], [4.677, 7.702, 13.489], [0.422, 8.322, 8.912], [11.488, 1.587, 2.45], [1.134, 6.353, 5.822], [1.795, 11.921, 7.914], [8.038, 2.738, 4.519], [7.285, 14.001, 10.926], [3.681, 11.342, 3.464], [8.601, 2.787, 0.732], [3.956, 8.753, 7.236], [5.759, 8.011, 4.273]], "Te": [[9.663, 9.061, 2.685], [0.013, 3.088, 4.657], [2.663, 2.056, 1.396], [7.347, 5.89, 10.955], [14.856, 14.063, 2.263], [9.009, 10.826, 8.678], [2.012, 14.959, 5.347], [3.079, 8.106, 1.763], [7.711, 8.654, 7.686], [5.676, 14.884, 2.639], [12.301, 5.563, 2.671], [5.291, 3.714, 13.618], [12.305, 3.274, 9.832], [4.199, 13.951, 6.697], [7.153, 6.107, 0.992], [13.593, 1.246, 11.245], [6.244, 1.163, 14.013], [2.1, 0.384, 11.875], [1.524, 3.803, 12.602], [12.235, 3.762, 14.094], [9.468, 4.656, 12.385], [5.293, 2.088, 10.052], [15.056, 14.462, 14.602], [11.78, 7.776, 14.114], [10.296, 5.146, 7.922], [11.681, 1.909, 6.426], [0.482, 11.417, 11.639], [0.45, 8.14, 13.324], [4.786, 4.196, 1.169], [3.298, 11.49, 14.334], [4.459, 5.285, 7.152], [0.1, 2.021, 0.105], [0.838, 5.704, 14.557], [13.46, 5.531, 10.829], [14.147, 7.567, 2.287], [2.744, 5.645, 10.857], [12.105, 14.525, 5.348], [12.606, 11.127, 0.281], [14.543, 11.329, 2.186], [3.758, 14.989, 14.056], [4.518, 3.058, 5.568], [8.347, 14.237, 2.81], [8.202, 3.326, 8.414], [12.323, 7.805, 6.202], [1.611, 4.276, 2.794], [14.708, 15.026, 9.093]]}}, "run_times": ["melt and quench on a learned NEP in LAMMPS, and an anneal on PET-MAD-S 1.6, 6 runs (100 atoms): 922 to 1,188 s each on 4 vCPUs (AMD EPYC).", "r²SCAN+rVV10 relaxation in VASP, 6 runs (100 atoms): 862 to 1,961 s each on 16 vCPUs (AMD EPYC, Intel Xeon).", "r²SCAN response to a field in VASP, with no result, 3 runs: 113 to 6,733 s each on 16 vCPUs (AMD EPYC, Intel Xeon).", "r²SCAN+rVV10 elastic constants in VASP, 6 runs (100 atoms): 1,119 to 1,627 s each on 16 vCPUs (AMD EPYC).", "HSE06 levels in VASP, 4 runs (100 atoms): 177 to 321 s each on 16 vCPUs (AMD EPYC, Intel Xeon).", "r²SCAN optical spectrum in VASP, 4 runs (100 atoms): 765 to 934 s each on 16 vCPUs (AMD EPYC).", "r²SCAN response to a field in VASP (100 atoms): 4,344 s on 16 vCPUs (AMD EPYC).", "r²SCAN+rVV10 force constants in VASP (100 atoms): 849 s on 16 vCPUs (AMD EPYC)."]}